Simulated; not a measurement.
{"material": "amorphous Si₀.₇Al₀.₃O₁.₈₅ on monolayer MoTe₂", "family": "amorphous insulators on monolayer channels", "design": {"channel": "MoTe2", "host": "Si", "guest": "Al", "share": 0.3, "nitrogen": 0}, "what": "one periodic stack of amorphous Si₀.₇Al₀.₃O₁.₈₅ and monolayer MoTe₂, with two interfaces", "formula": "Al16Mo12H8O104Si38Te24", "method": "A stack is periodic, with one perfect trigonal prismatic sheet of 12 formula units between the two faces of a film of the insulator. The film was melted and quenched alone by the learned potential PET-MAD, with every mass set to 25 u, and four hydrogens on each face, which extra anions balance (two H₂O in an oxide). Restraints kept it within 21 Å, the anions apart, and each hydrogen on an anion near its face. That potential, with D3's dispersion, laid the sheet on the film and set the stack's height. Then r²SCAN+rVV10 relaxed its atoms for up to about eight steps at Γ, and r²SCAN at one other k-point lined up the sheet and the film's middle by the potentials at their atoms. The insulator's edges are medians over 6 cells of the glass alone, which PET-MAD quenched and r²SCAN relaxed. They are from PBE0 with 1/ε∞ of exact exchange, in one snapshot of PET-MAD's zero-point and 300 K vibrations. The sheet is cut from the 2H crystal, as r²SCAN+rVV10 relaxes that. Its edges are the free sheet's in HSE06, each moved as spin–orbit coupling moves r²SCAN's. The code is our DFT code, but for the crystal, the spin–orbit shifts and the glass's ε∞, which are VASP's.", "check_against_measurements": {"summary": "This method failed its check, against 20 barriers for holes by photoemission on MoS₂ and WS₂ of one or more layers. A change of insulator was 1.31 eV off (root mean square), where 0.5 was allowed and predicting no change gives 1.28. The values were 1.0 eV off, and the worst, one each of TiO₂ and ZnO, 2.5 eV. Three changes of channel on silica were 0.95 eV off, against 0.57. Six conduction edges by internal photoemission were from 0.4 eV too low to 1.4 eV too high. These figures are from before hydrogen was tethered to the anions in the melt. The channel's gap, which the barrier for electrons subtracts, is unchecked, as are the density, the permittivity and the bonds.", "properties": {}}, "caveats": ["The barriers rest on the dipoles of the film's faces, which the potential and the assumed amount of hydrogen set, and the standard errors leave that out. The potential feels no long-range field, and nothing keeps a film unpolarised. So a stack's barriers are for the film's middle, between faces whose own can differ by 2 eV. An insulator that is grown on a sheet may meet it quite differently, and its screening of the sheet's gap isn't included.", "A stack has a gap if r²SCAN gives it over 0.3 eV at its one k-point. The others are averaged in, and the mean is unsound if they are the majority.", "By our own rule, a cell is partly crystallised if its cations' strongest Bragg peak is over half a perfect crystal's. Glassy ones have 0.15 to 0.4 of it, and some lie between.", "The hybrid's gaps of these glasses can miss those of real films by about 2 eV either way. Silica's is 9.9 eV against a measured 8.9 (Afanas'ev and Stesmans, 2000).", "The quick quench leaves defects in some films, such as molecules of water, or silicon with under four anions."], "against_photoemission": "This very pair wasn't compared. In the check's SiO₂ on multilayer MoTe₂, the insulator's conduction edge over the channel's valence edge is 0.28 eV below one group's measured value. This design may miss by another amount.", "this_stack": {"electron_barrier_ev": 1.422, "hole_barrier_ev": 6.143, "r2scan_gap_at_one_k_point_ev": 1.497}, "mean_of_all_stacks": {"electron_barrier_ev": 2.535, "hole_barrier_ev": 5.03, "percent_with_a_gap": 100.0}, "partly_crystallised": false, "strongest_bragg_peak_of_the_cations": 0.203, "closest_pair_across_without_hydrogen": {"atoms": "Te–O", "angstrom": 2.88}, "hydrogens_on_no_anion": 0, "oxygens_with_two_or_more_hydrogens": 2, "silicons_with_under_four_anions": 0, "quench_ps": 13.8, "structure_from_learned_potential": {"lattice_angstrom": [[12.271, 0.0, 0.0], [-6.135, 10.627, 0.0], [0.0, 0.0, 27.674]], "sites_fractional": [["Mo", 0.1549, 0.6493, 0.0433], ["Te", 0.8199, 0.3161, 0.978], ["Te", 0.8214, 0.3167, 0.1083], ["Mo", 0.3179, 0.9788, 0.0455], ["Te", 0.9881, 0.6498, 0.9785], ["Te", 0.9882, 0.649, 0.1085], ["Mo", 0.1552, 0.1491, 0.0435], ["Te", 0.8226, 0.8164, 0.978], ["Te", 0.8192, 0.8156, 0.1084], ["Mo", 0.3198, 0.4806, 0.0422], ["Te", 0.9882, 0.1494, 0.9784], ["Te", 0.9874, 0.1495, 0.1077], ["Mo", 0.4875, 0.8166, 0.0429], ["Te", 0.1534, 0.4825, 0.9779], ["Te", 0.1546, 0.4819, 0.1075], ["Mo", 0.4877, 0.3175, 0.0437], ["Te", 0.1546, 0.9809, 0.979], ["Te", 0.1523, 0.9823, 0.1093], ["Mo", 0.6551, 0.6504, 0.0426], ["Te", 0.3215, 0.3143, 0.9775], ["Te", 0.321, 0.3168, 0.1081], ["Mo", 0.8205, 0.9823, 0.0431], ["Te", 0.4873, 0.6492, 0.9777], ["Te", 0.486, 0.6469, 0.1061], ["Mo", 0.6557, 0.1489, 0.0438], ["Te", 0.3199, 0.816, 0.9782], ["Te", 0.3214, 0.8134, 0.1092], ["Mo", 0.8213, 0.4833, 0.0434], ["Te", 0.4837, 0.1447, 0.9821], ["Te", 0.4886, 0.15, 0.1087], ["Mo", 0.9872, 0.8158, 0.0441], ["Te", 0.6547, 0.4829, 0.9786], ["Te", 0.6554, 0.4852, 0.1077], ["Mo", 0.9871, 0.3162, 0.043], ["Te", 0.6547, 0.983, 0.9781], ["Te", 0.6543, 0.9819, 0.1081], ["O", 0.7239, 0.2242, 0.6682], ["O", 0.7925, 0.494, 0.2848], ["Si", 0.6059, 0.4523, 0.6329], ["Si", 0.1954, 0.0594, 0.8302], ["O", 0.8819, 0.0696, 0.4507], ["O", 0.8253, 0.9892, 0.7689], ["O", 0.1792, 0.7767, 0.3579], ["Si", 0.3954, 0.2115, 0.5795], ["O", 0.9347, 0.6384, 0.3536], ["O", 0.9311, 0.6587, 0.8476], ["Si", 0.2232, 0.0882, 0.404], ["O", 0.2683, 0.6266, 0.3321], ["Si", 0.8104, 0.6244, 0.3842], ["O", 0.9125, 0.1892, 0.64], ["Si", 0.6746, 0.3291, 0.4102], ["O", 0.6904, 0.1624, 0.5119], ["O", 0.4904, 0.1808, 0.5433], ["O", 0.7493, 0.9562, 0.363], ["O", 0.5632, 0.1837, 0.8133], ["O", 0.7271, 0.4778, 0.3968], ["O", 0.0674, 0.1169, 0.6288], ["Al", 0.6322, 0.6612, 0.3117], ["O", 0.8861, 0.4184, 0.8103], ["O", 0.1375, 0.7197, 0.4523], ["O", 0.5481, 0.2999, 0.8959], ["O", 0.6371, 0.3781, 0.2164], ["O", 0.3303, 0.1377, 0.3603], ["O", 0.9107, 0.7317, 0.424], ["O", 0.4376, 0.117, 0.7322], ["Al", 0.9174, 0.4496, 0.5553], ["O", 0.7768, 0.1929, 0.8486], ["O", 0.696, 0.0021, 0.6978], ["O", 0.098, 0.5921, 0.8831], ["O", 0.0219, 0.3053, 0.8202], ["Si", 0.779, 0.5621, 0.5486], ["O", 0.904, 0.4436, 0.701], ["Si", 0.453, 0.9404, 0.2993], ["O", 0.3269, 0.4987, 0.3926], ["Si", 0.1642, 0.4857, 0.6276], ["O", 0.6263, 0.0115, 0.7894], ["Al", 0.4713, 0.1488, 0.8721], ["O", 0.679, 0.4748, 0.8259], ["O", 0.2236, 0.548, 0.4663], ["O", 0.9715, 0.6615, 0.6627], ["O", 0.0724, 0.938, 0.852], ["O", 0.1664, 0.7844, 0.6022], ["O", 0.4125, 0.7347, 0.4116], ["Si", 0.6514, 0.0398, 0.5437], ["O", 0.3322, 0.055, 0.5967], ["Si", 0.484, 0.8872, 0.4121], ["Si", 0.2576, 0.7356, 0.7349], ["O", 0.1692, 0.4726, 0.6864], ["Si", 0.272, 0.5164, 0.731], ["Si", 0.2748, 0.4555, 0.4481], ["O", 0.8327, 0.2065, 0.758], ["O", 0.2801, 0.9451, 0.5155], ["O", 0.0173, 0.5056, 0.5074], ["O", 0.3034, 0.2375, 0.5484], ["Si", 0.8407, 0.8793, 0.7426], ["Si", 0.7925, 0.1998, 0.6241], ["O", 0.621, 0.9497, 0.4371], ["O", 0.3751, 0.4416, 0.4809], ["O", 0.5733, 0.5266, 0.6706], ["O", 0.2487, 0.3988, 0.7622], ["Si", 0.3789, 0.6355, 0.3673], ["Al", 0.6308, 0.8838, 0.3193], ["O", 0.1015, 0.1015, 0.3919], ["O", 0.234, 0.9536, 0.6864], ["O", 0.5632, 0.789, 0.2041], ["O", 0.5962, 0.3025, 0.4585], ["O", 0.5609, 0.5706, 0.7731], ["O", 0.9206, 0.5995, 0.5741], ["O", 0.5266, 0.3132, 0.3007], ["O", 0.7308, 0.6731, 0.3575], ["Al", 0.6934, 0.8866, 0.6605], ["O", 0.9154, 0.4105, 0.333], ["O", 0.5686, 0.9387, 0.2718], ["Si", 0.7473, 0.9453, 0.4209], ["Si", 0.5469, 0.4605, 0.8079], ["O", 0.7458, 0.8226, 0.4404], ["O", 0.4021, 0.9397, 0.4347], ["O", 0.9842, 0.2733, 0.3863], ["O", 0.8669, 0.8072, 0.784], ["Si", 0.9272, 0.5368, 0.3106], ["O", 0.1708, 0.1769, 0.8253], ["Si", 0.403, 0.6913, 0.6557], ["O", 0.5431, 0.7803, 0.6391], ["Al", 0.1474, 0.2908, 0.8033], ["Si", 0.04, 0.6588, 0.6141], ["Si", 0.02, 0.2027, 0.6026], ["Si", 0.64, 0.4315, 0.2706], ["Si", 0.5326, 0.2381, 0.7633], ["O", 0.4805, 0.3157, 0.618], ["O", 0.4508, 0.0697, 0.301], ["O", 0.7976, 0.312, 0.4148], ["O", 0.1675, 0.9326, 0.4183], ["O", 0.2919, 0.1637, 0.4523], ["Al", 0.0652, 0.7617, 0.3985], ["Al", 0.2558, 0.8871, 0.4581], ["O", 0.5044, 0.9167, 0.3529], ["Si", 0.8844, 0.2878, 0.8088], ["Si", 0.7545, 0.3557, 0.6913], ["O", 0.0646, 0.535, 0.6098], ["Si", 0.9621, 0.5933, 0.7143], ["O", 0.5367, 0.0472, 0.879], ["O", 0.3173, 0.8239, 0.2821], ["O", 0.494, 0.9641, 0.5475], ["O", 0.3079, 0.595, 0.6146], ["Si", 0.2988, 0.9914, 0.7378], ["O", 0.6658, 0.5359, 0.5842], ["O", 0.6053, 0.5414, 0.2732], ["O", 0.8687, 0.5989, 0.7519], ["O", 0.9516, 0.9434, 0.7023], ["O", 0.9685, 0.149, 0.5469], ["Si", 0.2048, 0.7093, 0.314], ["O", 0.76, 0.4237, 0.5317], ["O", 0.6661, 0.3245, 0.7379], ["Si", 0.1034, 0.5687, 0.4617], ["Al", 0.8464, 0.7906, 0.4736], ["O", 0.7301, 0.9725, 0.5253], ["O", 0.0369, 0.9012, 0.619], ["O", 0.6993, 0.8108, 0.2814], ["Al", 0.0346, 0.185, 0.4172], ["Al", 0.8361, 0.53, 0.81], ["O", 0.0678, 0.6193, 0.2861], ["Al", 0.1849, 0.9236, 0.6281], ["O", 0.1625, 0.3001, 0.4546], ["Si", 0.7443, 0.0537, 0.7509], ["O", 0.5818, 0.2246, 0.3718], ["O", 0.6876, 0.0684, 0.6003], ["O", 0.7141, 0.425, 0.6513], ["Al", 0.5765, 0.6231, 0.7157], ["O", 0.2177, 0.0209, 0.7759], ["Si", 0.8789, 0.0278, 0.5126], ["O", 0.825, 0.9226, 0.625], ["O", 0.3149, 0.0919, 0.8638], ["Si", 0.932, 0.3683, 0.3871], ["O", 0.5119, 0.6921, 0.3358], ["Si", 0.6311, 0.0995, 0.8337], ["Al", 0.9593, 0.8004, 0.828], ["Al", 0.6428, 0.2714, 0.5115], ["O", 0.7054, 0.7851, 0.711], ["O", 0.7946, 0.6576, 0.5083], ["Al", 0.2914, 0.2774, 0.4884], ["O", 0.3297, 0.7538, 0.6827], ["Si", 0.3994, 0.0188, 0.5483], ["O", 0.1229, 0.3543, 0.5997], ["O", 0.413, 0.5984, 0.7008], ["O", 0.4725, 0.3223, 0.7794], ["O", 0.1068, 0.6657, 0.7316], ["O", 0.2776, 0.6296, 0.7634], ["Si", 0.4674, 0.187, 0.3344], ["O", 0.0297, 0.5038, 0.4121], ["O", 0.925, 0.9271, 0.5089], ["O", 0.4578, 0.4509, 0.8535], ["Si", 0.9666, 0.967, 0.6435], ["O", 0.3127, 0.8728, 0.7588], ["O", 0.8475, 0.3117, 0.5856], ["H", 0.6681, 0.8014, 0.2479], ["H", 0.556, 0.3119, 0.206], ["H", 0.4857, 0.7098, 0.2047], ["H", 0.5492, 0.8479, 0.2238], ["H", 0.6153, 0.3637, 0.8759], ["H", 0.4562, 0.3919, 0.8773], ["H", 0.0781, 0.5218, 0.8621], ["H", 0.0438, 0.6238, 0.871]]}, "structure_after_r2scan": {"lattice_angstrom": [[12.271, 0.0, 0.0], [-6.135, 10.627, 0.0], [0.0, 0.0, 27.674]], "sites_fractional": [["Mo", 0.1379, 0.6356, 0.041], ["Te", 0.7879, 0.3045, 0.9729], ["Te", 0.7882, 0.3031, 0.1084], ["Mo", 0.2712, 0.951, 0.0425], ["Te", 0.9562, 0.6366, 0.9819], ["Te", 0.9563, 0.6352, 0.101], ["Mo", 0.1371, 0.1355, 0.0414], ["Te", 0.79, 0.8041, 0.9742], ["Te", 0.7892, 0.8043, 0.11], ["Mo", 0.2718, 0.4523, 0.0405], ["Te", 0.9566, 0.1367, 0.9813], ["Te", 0.9573, 0.1385, 0.1011], ["Mo", 0.4544, 0.8176, 0.0412], ["Te", 0.1209, 0.4689, 0.9727], ["Te", 0.1208, 0.4677, 0.1083], ["Mo", 0.4553, 0.3188, 0.0406], ["Te", 0.1207, 0.9669, 0.9745], ["Te", 0.1209, 0.969, 0.1097], ["Mo", 0.6367, 0.6397, 0.0421], ["Te", 0.2879, 0.3011, 0.9728], ["Te", 0.2892, 0.3028, 0.1084], ["Mo", 0.7771, 0.9568, 0.042], ["Te", 0.4546, 0.6362, 0.9813], ["Te", 0.4511, 0.6334, 0.0994], ["Mo", 0.6364, 0.1372, 0.0405], ["Te", 0.2883, 0.8025, 0.9732], ["Te", 0.2883, 0.8005, 0.1096], ["Mo", 0.7741, 0.4558, 0.0413], ["Te", 0.4499, 0.1315, 0.9839], ["Te", 0.4553, 0.1371, 0.1008], ["Mo", 0.955, 0.8167, 0.0423], ["Te", 0.6242, 0.4758, 0.9745], ["Te", 0.6217, 0.4717, 0.1082], ["Mo", 0.9546, 0.3175, 0.0407], ["Te", 0.6246, 0.9689, 0.9743], ["Te", 0.6229, 0.9721, 0.1079], ["O", 0.7276, 0.2291, 0.6669], ["O", 0.8031, 0.496, 0.287], ["Si", 0.6147, 0.4574, 0.6341], ["Si", 0.2014, 0.0608, 0.8289], ["O", 0.8893, 0.0734, 0.4533], ["O", 0.8291, 0.9904, 0.7685], ["O", 0.1914, 0.7845, 0.3573], ["Si", 0.4045, 0.2141, 0.5811], ["O", 0.9466, 0.6418, 0.3549], ["O", 0.931, 0.6584, 0.8479], ["Si", 0.2324, 0.0953, 0.406], ["O", 0.2678, 0.6229, 0.3335], ["Si", 0.8214, 0.6325, 0.3834], ["O", 0.9189, 0.1928, 0.6422], ["Si", 0.6854, 0.3395, 0.4113], ["O", 0.6956, 0.1632, 0.5118], ["O", 0.4983, 0.1844, 0.5436], ["O", 0.7736, 0.9796, 0.3639], ["O", 0.5699, 0.187, 0.814], ["O", 0.7339, 0.4863, 0.3966], ["O", 0.0717, 0.1177, 0.6311], ["Al", 0.6318, 0.6597, 0.3138], ["O", 0.8892, 0.4191, 0.8096], ["O", 0.1474, 0.7252, 0.4523], ["O", 0.5552, 0.2985, 0.8962], ["O", 0.6528, 0.3799, 0.2183], ["O", 0.3408, 0.151, 0.3632], ["O", 0.9224, 0.7377, 0.4242], ["O", 0.4467, 0.1174, 0.7321], ["Al", 0.9253, 0.4546, 0.5579], ["O", 0.7817, 0.1926, 0.8474], ["O", 0.7023, 0.0058, 0.6972], ["O", 0.1366, 0.6262, 0.869], ["O", 0.0277, 0.3082, 0.8186], ["Si", 0.7862, 0.5664, 0.5501], ["O", 0.9118, 0.4453, 0.701], ["Si", 0.4665, 0.9474, 0.3], ["O", 0.3047, 0.4852, 0.3969], ["Si", 0.17, 0.4876, 0.6287], ["O", 0.6303, 0.0138, 0.7885], ["Al", 0.4724, 0.1427, 0.8786], ["O", 0.6802, 0.4742, 0.8248], ["O", 0.2269, 0.5504, 0.474], ["O", 0.9827, 0.6659, 0.6647], ["O", 0.0764, 0.9391, 0.849], ["O", 0.1731, 0.787, 0.6019], ["O", 0.4154, 0.7266, 0.4114], ["Si", 0.6585, 0.0421, 0.5443], ["O", 0.3397, 0.0569, 0.5966], ["Si", 0.4911, 0.8783, 0.4108], ["Si", 0.2629, 0.7366, 0.7371], ["O", 0.1745, 0.4753, 0.6873], ["Si", 0.278, 0.5183, 0.732], ["Si", 0.2715, 0.4542, 0.4538], ["O", 0.8377, 0.2089, 0.7569], ["O", 0.292, 0.9506, 0.5139], ["O", 0.016, 0.5134, 0.5076], ["O", 0.3104, 0.2398, 0.5513], ["Si", 0.8429, 0.8786, 0.7435], ["Si", 0.7996, 0.2031, 0.6248], ["O", 0.6276, 0.9422, 0.4365], ["O", 0.377, 0.4428, 0.4839], ["O", 0.5775, 0.5295, 0.6711], ["O", 0.2552, 0.4001, 0.7624], ["Si", 0.3733, 0.6199, 0.3685], ["Al", 0.6635, 0.9242, 0.3171], ["O", 0.1096, 0.1075, 0.3948], ["O", 0.2434, 0.9552, 0.6861], ["O", 0.5674, 0.7807, 0.2084], ["O", 0.6094, 0.314, 0.4603], ["O", 0.5596, 0.5693, 0.774], ["O", 0.9267, 0.6039, 0.5763], ["O", 0.5368, 0.3174, 0.3022], ["O", 0.7475, 0.6858, 0.3557], ["Al", 0.6973, 0.8879, 0.6613], ["O", 0.9316, 0.4174, 0.3338], ["O", 0.5934, 0.9735, 0.2724], ["Si", 0.7608, 0.9517, 0.4211], ["Si", 0.5469, 0.4573, 0.8078], ["O", 0.762, 0.8292, 0.4389], ["O", 0.4119, 0.9359, 0.4324], ["O", 0.9902, 0.2756, 0.389], ["O", 0.8652, 0.8038, 0.7848], ["Si", 0.9394, 0.5419, 0.3107], ["O", 0.1772, 0.1787, 0.8245], ["Si", 0.4068, 0.6934, 0.6565], ["O", 0.5461, 0.7847, 0.6394], ["Al", 0.1552, 0.2946, 0.8048], ["Si", 0.0473, 0.6622, 0.6154], ["Si", 0.0253, 0.2041, 0.6048], ["Si", 0.6511, 0.4351, 0.2711], ["Si", 0.5386, 0.2383, 0.7644], ["O", 0.4923, 0.3183, 0.619], ["O", 0.4524, 0.0689, 0.3075], ["O", 0.8096, 0.3243, 0.4158], ["O", 0.1796, 0.9394, 0.4182], ["O", 0.2984, 0.168, 0.4552], ["Al", 0.0764, 0.767, 0.3978], ["Al", 0.2683, 0.8916, 0.4566], ["O", 0.5191, 0.9111, 0.3519], ["Si", 0.889, 0.2892, 0.8085], ["Si", 0.7613, 0.3595, 0.6922], ["O", 0.07, 0.5366, 0.6099], ["Si", 0.9685, 0.5939, 0.7162], ["O", 0.5411, 0.0446, 0.8785], ["O", 0.3344, 0.8264, 0.2829], ["O", 0.5011, 0.9663, 0.5485], ["O", 0.3128, 0.5969, 0.615], ["Si", 0.307, 0.9939, 0.738], ["O", 0.6723, 0.5417, 0.5851], ["O", 0.6205, 0.547, 0.2741], ["O", 0.8705, 0.5972, 0.7519], ["O", 0.9548, 0.9399, 0.7032], ["O", 0.9729, 0.1491, 0.5493], ["Si", 0.2162, 0.7139, 0.314], ["O", 0.7658, 0.4264, 0.5351], ["O", 0.6715, 0.3261, 0.738], ["Si", 0.1102, 0.5748, 0.4638], ["Al", 0.8577, 0.7939, 0.4737], ["O", 0.735, 0.9728, 0.5258], ["O", 0.0428, 0.9033, 0.6195], ["O", 0.689, 0.8125, 0.2857], ["Al", 0.0411, 0.1888, 0.4202], ["Al", 0.8382, 0.5297, 0.8109], ["O", 0.0787, 0.627, 0.286], ["Al", 0.1909, 0.925, 0.6287], ["O", 0.161, 0.2981, 0.4615], ["Si", 0.7487, 0.0563, 0.751], ["O", 0.591, 0.2316, 0.3744], ["O", 0.6966, 0.0713, 0.6005], ["O", 0.7252, 0.4339, 0.6524], ["Al", 0.5796, 0.624, 0.717], ["O", 0.2239, 0.0252, 0.7739], ["Si", 0.8847, 0.0286, 0.5147], ["O", 0.8298, 0.9237, 0.6257], ["O", 0.3206, 0.0905, 0.8616], ["Si", 0.9438, 0.3753, 0.3882], ["O", 0.4972, 0.6493, 0.3393], ["Si", 0.6345, 0.1011, 0.8334], ["Al", 0.9594, 0.8, 0.829], ["Al", 0.6527, 0.2759, 0.5125], ["O", 0.7078, 0.786, 0.7113], ["O", 0.8041, 0.6605, 0.5086], ["Al", 0.2946, 0.2791, 0.4918], ["O", 0.3308, 0.7528, 0.6836], ["Si", 0.4078, 0.0226, 0.5483], ["O", 0.1287, 0.3556, 0.6009], ["O", 0.4178, 0.6004, 0.7008], ["O", 0.4762, 0.3225, 0.7771], ["O", 0.1119, 0.6655, 0.7347], ["O", 0.2863, 0.632, 0.7644], ["Si", 0.4765, 0.1942, 0.3369], ["O", 0.0447, 0.5088, 0.4134], ["O", 0.932, 0.929, 0.5104], ["O", 0.4543, 0.4428, 0.8526], ["Si", 0.9707, 0.9667, 0.6448], ["O", 0.3192, 0.8749, 0.7595], ["O", 0.8569, 0.3125, 0.585], ["H", 0.6498, 0.7979, 0.2527], ["H", 0.5746, 0.3208, 0.2033], ["H", 0.5112, 0.7127, 0.1875], ["H", 0.5451, 0.8455, 0.207], ["H", 0.6194, 0.3608, 0.875], ["H", 0.4556, 0.3869, 0.8771], ["H", 0.1034, 0.546, 0.853], ["H", 0.0687, 0.645, 0.865]]}, "definitions": "The barrier for holes is the channel's valence edge less the insulator's, and that for electrons is the insulator's conduction edge less the channel's. By our own rule, the glass's valence edge passes over one filled level for every 20 anions, which in oxides usually puts it 0.2 to 0.7 eV under the highest, and with nitrogen can put it further. Its conduction edge passes over up to as many empty levels that are spread over fewer than ten atoms.", "run_times": ["r²SCAN and HSE06 on the channel in our DFT code, 2 runs (3 to 12 atoms): 17 to 235 s each on 16 vCPUs (AMD EPYC, Intel Xeon).", "melt, quench and vibrations of the glass with PET-MAD, 6 runs (114 atoms): 998 to 3,211 s each on 4 vCPUs (AMD EPYC, Intel Xeon).", "r²SCAN relaxation of the glass in our DFT code, 6 runs (114 atoms): 89 to 119 s each on 16 vCPUs (AMD EPYC).", "levels of the glass in our DFT code, once with HSE06 and twice with dielectric-dependent PBE0, 6 runs (114 atoms): 182 to 553 s each on 16 vCPUs (AMD EPYC).", "melt and quench of the film with PET-MAD, 16 runs (166 atoms): 1,006 to 2,527 s each on 4 vCPUs (AMD EPYC, Intel Xeon).", "relaxation of the sheet on the film with PET-MAD and D3, 16 runs (202 atoms): 273 to 831 s each on 4 vCPUs (AMD EPYC, Intel Xeon).", "r²SCAN+rVV10 relaxation of the stack in our DFT code, 16 runs (202 atoms): 99 to 163 s each on 16 vCPUs (AMD EPYC, Intel Xeon)."]}